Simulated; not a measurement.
{"formula": "Hf(SeO3)2", "space_group": "R3", "property": "Bader charges", "method": {"name": "r²SCAN+rVV10, with Bader's analysis of the density", "program": "our DFT code", "known_error": "In our tests on over 100 crystals, our DFT code's and VASP's mean charges of an element differed by 0.01 e in the median, and by about 0.3 e at most, in perchlorates, where our DFT code's match a calculation with all the electrons."}, "notes": ["A Bader charge is not an oxidation state: in a salt it's usually smaller, and in an alloy it also counts how the atoms share the space.", "Our own script averages the atoms' charges, and gives any maximum of the density on a bond between two like atoms of a non-metal or metalloid to those atoms.", "The values leave out spin–orbit coupling.", "The remaining notes are on the crystal's structure and ground state.", "The gap in r²SCAN+rVV10 is typically 20 to 30% too narrow, by our tests."], "values": {"mean_charges_e": {"Hf": 2.8, "Se": 2.14, "O": -1.18}, "mean_basin_volumes_Å3": {"Hf": 10.2, "Se": 15.7, "O": 15.6}}, "structure": {"cell": {"a": 5.049, "c": 18.579}, "sites": [["Hf", "3a", 0, 0, 0], ["Se", "3a", 0, 0, 0.2266], ["Se", "3a", 0, 0, 0.4408], ["O", "9b", 0.048, 0.6998, 0.9327], ["O", "9b", 0.0491, 0.3477, 0.0679]], "relaxed_in": "r²SCAN+rVV10", "starting_structure": "a calculated one from the Alexandria database"}, "ground_state": {"method": "r²SCAN+rVV10", "program": "our DFT code", "energy_above_hull_meV_per_atom": 45, "magnetic_order": "none"}, "notes_on_the_results": {"notes": ["The remaining notes are on the crystal's structure and ground state.", "The crystal lies 45 meV per atom above another structure of this formula, one built by analogy with a form of TiSe₂O₆, in space group P2_1/c."]}, "run_times": {"this_property": ["Our DFT code, r²SCAN+rVV10 single point with Bader charges (9 atoms, 320 k-points): 32 s on 4 vCPUs (AMD EPYC)."]}}